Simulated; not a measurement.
{"formula": "CaTa4O11", "space_group": "P6_322", "property": "the electronic and static permittivities, Born charges and optical vibrations at Γ", "method": {"name": "the dielectric response, starting from the crystal as relaxed in BLYP", "program": "our DFT code", "run_in": "BLYP", "as_run": ["Our DFT code calculated the response to a field and the vibrations at Γ by perturbation theory in BLYP, for the relaxed crystal. The k-mesh may be coarse for the vibrations. It wasn't refined further, since a small error in their forces would change the static permittivity by under 4%."], "by_quantity": ["birefringence: BLYP, of the electrons alone, at long wavelengths; in size", "refractive index: BLYP, of the electrons alone, at long wavelengths"], "in_general": "Perturbation theory gives the electronic permittivity and, except in most magnets, the Born charges. Where it can't take the ground state's functional, another stands in. Harmonic vibrations give the ions' part. Against measurements, r²SCAN's electronic permittivity was typically 5% off (HSE06's 2%), at worst 31% high or 66% low, and the top frequency 3%. Across 120 crystals, r²SCAN's static permittivity was typically 4% off below 20, and 21% above. Our DFT code gives the electrons' response and force constants. A repeat uses VASP. Our own scripts take slopes where runs give only forces or Berry phases, impose symmetry and sum rules, find the modes, and apply Gonze and Lee's formulas."}, "notes": ["Our DFT code calculated the response to a field and the vibrations at Γ by perturbation theory in BLYP, for the relaxed crystal. The k-mesh may be coarse for the vibrations. It wasn't refined further, since a small error in their forces would change the static permittivity by under 4%."], "structure": {"cell": {"a": 6.338, "c": 12.434}, "sites": [["Ca", "2c", "1/3", "2/3", 0.25], ["Ta", "2d", "1/3", "2/3", 0.75], ["Ta", "6g", 0.6453, 0, 0], ["O", "4f", "1/3", "2/3", 0.0328], ["O", "6g", 0.2418, 0, 0], ["O", "12i", 0.0554, 0.4344, 0.6556]], "relaxed_in": "BLYP", "starting_structure": "a measured one from the Crystallography Open Database"}, "values": {"electronic_permittivity": 5.13, "static_permittivity": 51.3, "refractive_index": 2.266, "birefringence": 0.05, "lowest_optical_vibration_at_Γ_in_cm⁻¹": 60, "highest_vibration_at_Γ_without_the_longitudinal_shift_in_cm⁻¹": 848, "highest_vibration_at_Γ_with_the_longitudinal_shift_in_cm⁻¹": 862}, "notes_on_the_results": {"notes": ["Electronic permittivity ε∞, with the ions held: 5.06 in the plane of a and b and 5.29 along c, with a mean of 5.13. Well below the gap and above the vibrations, the mean gives a refractive index of 2.266, and the birefringence is 0.050, with the higher index for a field along c.", "Born charges in e, as means over directions: Ca +2.55, Ta1 +7.65 (principal values +6.38, +6.38 and +10.18), Ta2 +7.21 (principal values +6.07, +7.07 and +8.49), O1 −2.78 (principal values −3.43, −3.43 and −1.50), O2 −2.95 (principal values −5.72, −2.18 and −0.94), O3 −2.90 (principal values −5.72, −1.97 and −1.03).", "Static permittivity, with the ions free and the cell held: 44.6 in the plane of a and b and 64.6 along c, with a mean of 51.3. Of the 46.2 that the ions add to the mean, 11.4 comes from the vibration at 105 cm⁻¹ (kinetic energy 56% Ta, 23% Ca and 21% O), 11.3 from that at 152 cm⁻¹ (43% Ca, 39% O and 18% Ta) and 5.24 from that at 253 cm⁻¹ (59% O and 41% Ta). The polar vibrations' mean frequency, weighted by what each adds and taken over inverse squares, is 144 cm⁻¹.", "Optical vibrations at Γ, without the longitudinal shift, run from 60 to 848 cm⁻¹, and number 93. The lowest one's kinetic energy is 91% Ta, and the highest one's 100% O. With the field that a long polar wave brings, the highest frequency in any direction is 862 cm⁻¹."]}, "run_times": {"this_calculation": ["Our DFT code, BLYP DFPT Γ-point phonons, permittivity and Born charges with their ground state (32 atoms, 32 k-points, further k-points of its own for the field's response): 68 s on 16 vCPUs (AMD EPYC)."]}}